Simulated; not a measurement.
{"material": "amorphous Ta₈₄W₁₆ oxide", "nominal_atomic_percent": {"O": 72.07, "Ta": 23.46, "W": 4.47}, "how_its_cells_were_made": "The learned potential PET-MAD-S 1.6 cooled 6 melts of about 102 atoms (starting temperature 4000 to 4400 K) at 88 to 98 K/ps, with its pressure corrected to DFT's, to 45% of their starting temperature, and then to 300 K in a few ps. VASP, in r²SCAN+rVV10 without spin, then relaxed each glass's atoms and volume at 0 K. Springs kept the hot anions from pairing. So fast a quench leaves more disorder than a real glass has, and the composition may really crystallise or unmix.", "cell": "Number 6 of 6. One cell's values scatter about the glass's.", "atoms_in_the_cell": {"O": 72, "Ta": 24, "W": 4}, "structure": {"method": "A learned potential's quench, last relaxed in r²SCAN+rVV10 by our DFT code.", "cubic_cell_side_angstrom": 11.482, "positions_angstrom": {"O": [[9.52, 7.87, 8.03], [1.45, 5.93, 4.74], [2.46, 9.7, 5.64], [7.81, 4.02, 0.19], [6.93, 10.7, 5.08], [2.89, 4.59, 0.87], [5.08, 6.27, 6.11], [5.88, 1.49, 3.99], [4.41, 5.06, 3.71], [7.31, 7.93, 4.07], [5.53, 2.24, 9.04], [8.07, 8.67, 9.96], [8.93, 1.12, 6.07], [9.89, 2.35, 11.3], [8.02, 3.47, 6.69], [11.03, 4.1, 5.09], [7.34, 5.33, 4.73], [1.21, 10.05, 8.21], [3.36, 7.54, 4.25], [3.8, 8.68, 7.72], [9.67, 6.4, 5.1], [7.93, 5.69, 2.24], [10.43, 10.28, 6.69], [0.38, 5.23, 7.51], [6.84, 5.9, 10.07], [1.53, 6.67, 10.97], [11.07, 2.28, 7.12], [9.47, 9.88, 4.41], [11.22, 0.13, 0.06], [10.31, 3.53, 8.96], [8.87, 0.89, 8.74], [3.59, 6.42, 9.43], [2.16, 3.08, 7.43], [0.67, 4.02, 2.37], [0.75, 7.58, 8.8], [9.25, 5.96, 9.87], [2.92, 3.78, 5.06], [9.73, 7.65, 2.82], [0.75, 1.81, 4.46], [2.72, 8.89, 1.84], [3.65, 1.45, 4.88], [9.24, 3.56, 3.23], [10.39, 10.1, 9.42], [0.86, 1.23, 9.33], [11.29, 8.93, 1.07], [6.26, 7.64, 8.43], [9.55, 10.74, 1.97], [10.8, 4.87, 0.22], [7.97, 10.19, 7.58], [8.62, 11.37, 11.16], [5.53, 4.83, 8.12], [7.86, 6.02, 7.44], [5.5, 3.49, 5.69], [8.13, 1.79, 1.63], [3.51, 11.36, 9.06], [4.64, 11.17, 6.6], [2.05, 0.54, 6.73], [6.02, 3.54, 2.61], [3.56, 2.47, 2.41], [6.43, 10.98, 9.74], [4.71, 1.28, 0.09], [1.32, 4.38, 9.78], [1.08, 6.71, 1.92], [4.98, 3.83, 11.13], [2.81, 6.08, 7.12], [7.95, 3.41, 9.27], [0.15, 7.78, 6.2], [2.27, 2.24, 11.36], [4.19, 10.36, 3.67], [0.75, 9.5, 3.57], [10.69, 1.55, 2.32], [1.72, 9.71, 10.81]], "Ta": [[2.97, 10.43, 7.36], [5.24, 11.43, 4.82], [7.74, 3.71, 2.07], [4.65, 3.07, 4.04], [6.71, 4.79, 6.38], [2.67, 9.2, 3.83], [1.45, 8.31, 0.62], [0.51, 10.94, 10.02], [0.72, 2.93, 8.58], [4.58, 6.99, 7.91], [11.12, 8.82, 7.64], [6.24, 4.15, 9.74], [8.71, 10.78, 5.93], [1.1, 5.24, 0.86], [1.75, 6.06, 8.86], [11.41, 5.85, 5.78], [3.38, 5.79, 5.08], [9.2, 2.34, 7.67], [11.09, 3.03, 3.48], [5.02, 0.69, 9.83], [9.46, 4.1, 10.62], [10.46, 9.36, 2.89], [8.29, 10.52, 9.47], [2.07, 2.09, 5.74]], "W": [[9.58, 0.86, 0.97], [8.38, 6.65, 3.76], [8.06, 7.04, 8.98], [3.65, 2.88, 0.65]]}}, "density": {"method": "The volume that VASP's r²SCAN+rVV10 gave after the learned potential's quench.", "known_error": "It was 4% from the measured density (root mean square) in 45 oxide glasses and dense films.", "g_per_cm3": 6.83}, "thermal_conductivity": {"method": "Calculated by the harmonic theory of Allen and Feldman, in r²SCAN+rVV10 without spin, by our plane-wave PAW DFT code. That relaxed the cell's atoms again at its volume, to 0.003 eV/Å, and found its force constants by perturbation theory, at 500 eV and Γ. They were interpolated to 4×4×4 wavevectors, with the long-ranged forces of the Born charges. A mode's diffusivity sums its couplings to the others by the heat flux, and we gave that sum's delta function a Gaussian's standard deviation of 1.1 meV, which is four spacings of the lower half of the modes. The modes have Bose–Einstein statistics, and the structure is frozen at every temperature. Anharmonicity, the long free paths of sound waves, any electrons' heat and a film's interfaces are left out.", "known_error": "It usually reads low, and it failed its check on films. For about 55 bulk oxide glasses at room temperature, it gave a median 0.8 of the measured value, and 0.65 to 1.1 for eight in ten. About a quarter of those were measured as diffusivities, which we multiplied by our own heat capacities. For 19 oxide and nitride films the median was 0.8 too, but that range was 0.5 to 1.6, and it predicted the changes between one laboratory's films no better than assuming none. In–Zn and In–Ga–Zn oxides read 0.45 to 0.75, and no oxide of Hf or Zr could be checked. Other temperatures are nearly unchecked, and the cold values can be much lower still, as Si₃N₄'s was at 100 K.", "at_300_k_w_per_m_k": 0.595, "along_x_y_and_z_at_300_k_w_per_m_k": [0.544, 0.69, 0.551], "by_temperature_w_per_m_k": {"100 K": 0.327, "150 K": 0.43, "200 K": 0.503, "250 K": 0.556, "300 K": 0.595, "400 K": 0.647, "500 K": 0.679, "600 K": 0.699}}, "dielectric_response": {"method": "Perturbation theory in r²SCAN+rVV10 by our DFT code, on a shifted 2×2×2 mesh, with the ions' part from the harmonic modes at Γ. One soft mode can dominate that part in a cell.", "known_error": "These weren't themselves checked against measurements. In 356 oxide cells both constants were a median 2% above those of a method in VASP, whose static constant erred by about 25% against measured oxides. That one was 1.6 to 1.8 times too high for five of nine films with much La or Zr, and only 0.4 to 0.6 of the four highest measured constants, those of Nb₂O₅, SrTa₂O₆, LaLuO₃ and a bismuth borate.", "electronic_dielectric_constant": 4.12, "static_dielectric_constant": 23.2, "mean_born_charges_e": {"O": -2.51, "Ta": 6.32, "W": 7.34}}, "run_times": ["r²SCAN+rVV10 relaxation, perturbation theory with a field and Allen–Feldman sums in our DFT code (100 atoms): 450 s on 16 vCPUs (AMD EPYC)."]}